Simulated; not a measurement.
{"formula": "V6CrSi", "space_group": "Amm2", "property": "plasma frequency and Fermi velocity", "method": {"name": "r²SCAN", "program": "The DFT code and BoltzTraP2 26.3.1", "known_error": "In our tests on 28 metals, its plasma frequencies missed the measured ones by 13% in the median and were mostly too high, most of all in the magnets Fe and FeSn, at 1.7 and 2.6 times the measured."}, "notes": ["BoltzTraP2 interpolated the bands from 869 irreducible k-points. The sums over the Fermi surface are at 300 K, without spin–orbit coupling. The plasma frequency is Drude's, unscreened. All electrons are taken to have one mean free path λ, which isn't calculated. Correlations that make electrons heavier are left out.", "The remaining notes are on the crystal's structure and ground state.", "r²SCAN puts the magnetic metals Cr, Fe and Co too low in energy beside many of their compounds, so one that has been made can seem unstable, most of all where that element is among its competing phases."], "caution": "The crystal's structure or ground state is in some doubt; see the notes after the results.", "structure": {"cell": {"a": 4.16, "b": 5.871, "c": 8.35}, "sites": [["V", "2a", 0, 0, 0], ["V", "2b", 0.5, 0, 0.2591], ["V", "4d", 0, 0.2389, 0.2589], ["V", "4e", 0.5, 0.2445, 0.5095], ["Cr", "2a", 0, 0, 0.5193], ["Si", "2b", 0.5, 0, 0.7632]], "relaxed_in": "r²SCAN", "starting_structure": "a calculated one from the Alexandria database"}, "values": {"plasma_frequency_eV": 3.72, "rms_fermi_velocity_1e5_m_per_s": 2.73, "resistivity_times_mean_free_path_1e-16_ohm_m2": 10.6, "lowest_plasma_frequency_eV": 2.81, "highest_plasma_frequency_eV": 4.43, "resistivity_times_mean_free_path_along_best_axis_1e-16_ohm_m2": 7.69, "resistivity_times_mean_free_path_along_worst_axis_1e-16_ohm_m2": 16.9}, "ground_state": {"method": "r²SCAN", "program": "dft", "energy_above_hull_meV_per_atom": 63, "magnetic_order": "none"}, "notes_on_the_results": {"notes": ["The plasma frequency is 4.43 eV along b, 3.75 along c and 2.81 along a, with a root mean square of 3.72. On their own k-mesh, these sums have 0.90 states per eV and atom at the Fermi level.", "The resistivity times λ is 7.69 × 10⁻¹⁶ Ω m² along b, 10.6 along c and 16.9 along a, with a harmonic mean of 10.6.", "The remaining notes are on the crystal's structure and ground state.", "Another structure of this formula, one from Alexandria in space group Pm-3, lies 39 meV per atom below the crystal."]}, "run_times": {"this_property": ["r²SCAN single point with band energies (8 atoms, 420 k-points, bands at 128 k-points): 24 s on 4 vCPUs (AMD EPYC).", "r²SCAN single point with band energies, 4 runs (8 atoms, 420 k-points): from 11 s (bands at 324 k-points) to 25 s (bands at 320 k-points) on 16 vCPUs, summing to 67 s.", "BoltzTraP2, band interpolation and Boltzmann transport, 3 runs (8 atoms, 8 bands): from 6 s (128 irreducible k-points) to 7 s (869 irreducible k-points) on 4 vCPUs (AMD EPYC), summing to 19 s.", "Together these used 21 vCPU-minutes."]}}